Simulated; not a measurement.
{"material": "amorphous Sb₂₉Ge₁₇Te₅₄", "family": "selector and phase-change alloys", "design": {"base": "Te", "second": "Sb", "second_percent": 29, "third": "Ge", "third_percent": 17, "fourth": null, "fourth_percent": 0}, "nominal_atomic_percent": {"Ge": 17.0, "Sb": 29.0, "Te": 54.0}, "method": "One cell of this glass, which learned potentials quenched from the melt and DFT then relaxed. One cell's values scatter about the glass's. The melts were cooled under a load, which was chosen to bring six trial glasses near their measured densities. So fast a quench leaves more disorder than a real glass has, and the composition may really crystallise or unmix. The cells were relaxed in r²SCAN+rVV10 at one k-point, without spin, first by VASP and then more tightly by our DFT code, which moved this cell's atoms by up to 0.09 Å. The density, the neighbours, the spectrum and HSE06's levels are our DFT code's, of the cells as it left them. The moduli, the formation energy and any dielectric constant are VASP's, of the cells as VASP had left them. A cell counts as relaxed if no force is over 0.15 eV/Å. A learned potential proposes how the ions follow a strain or a field, and directions in which it slides are pinned. That can leave one cell's modulus a fifth too high. The moduli are Voigt's averages, an upper bound. Neighbours are counted within 0.4 Å of the sum of their covalent radii but not across four-membered rings, and their means are over the atoms. The mean bond length averages each kind of bond's median. The formation energy is from the elements' crystals and molecules, whose runs had their own cutoff and k-meshes, with no correction. The electrons' responses are plain r²SCAN's. The spectrum is our DFT code's, of independent electrons on a 2×2×2 mesh, with the empty bands raised by HSE06's shift. Tauc's line is fitted where α is 100,000 to 400,000 per cm. The index is at 1550 nm, from that spectrum alone. The index leaves out the defects' absorption, below the Tauc gap or under 0.25 eV in r²SCAN. A nearly gapless cell's index can be a fifth from the others'. In plain r²SCAN this cell's gap is 0.32 eV at Γ, but 0.15 eV on the spectrum's mesh, so a gap at Γ overstates its band gap.", "check_against_measurements": {"summary": "Against measurements on chalcogenide films and glasses, this method's mean error, and its root-mean-square error in a change, were: density 3% low and 4% (32 cases, and 1 with no value); Young's modulus 14% low and 20% (32 cases); index 7% high and 11% (18 cases); dielectric constant κ 4% high and 24% (8 cases, and 2 with no value); Tauc gap 22% low and 29% (27 cases). Over amorphous materials of all sorts, they were 1% high and 2% for 50 bond lengths, and 1% high and 13% for 53 coordination numbers. Between like materials the Tauc gap did no better than predicting no change. There were too few cases to judge dielectric constant κ. No formation energy or thermal conductivity was compared. The check didn't have our DFT code's relaxation, spectra and levels, so the errors with those are untested.", "properties": {"density": {"bar": "met", "least_change_taken_as_resolved": "10%"}, "Young's modulus": {"bar": "missed, with an error in a change of 20%, against a bar of 13% and 44% for predicting no change", "least_change_taken_as_resolved": "22%"}, "refractive index": {"bar": "missed, with an error in a change of 11%, against a bar of 3.5% and 22% for predicting no change", "least_change_taken_as_resolved": "13%"}, "mean bond length": {"bar": "missed, with an error in a change of 2.7% among films, against a bar of 2% and 22% for predicting no change", "least_change_taken_as_resolved": "4%"}, "mean coordination number": {"bar": "missed, with an error in a change of 13% (15% among films), against a bar of 10% and 69% for predicting no change", "least_change_taken_as_resolved": "17%"}}, "failed": {"Tauc gap, between like materials": "an error in a change of 29%, against a bar of 9% and 24% for predicting no change"}}, "atoms_in_the_cell": {"Ge": 17, "Sb": 30, "Te": 55}, "density_g_per_cm3": 5.837, "youngs_modulus_gpa": null, "mean_coordination": 2.863, "mean_bond_length_angstrom": 2.841, "formation_energy_ev_per_atom": 0.032, "refractive_index": 5.23, "tauc_gap_ev": 0.526, "bulk_modulus_gpa": null, "shear_modulus_gpa": null, "hse06_gap_between_levels_at_gamma_ev": 0.478, "failures": ["It gave no response to a field. As VASP had left it, its gap in r²SCAN is under 0.25 eV, which is too narrow for a finite field."], "structure_from_the_learned_potential": {"cubic_cell_side_angstrom": 14.852, "positions_angstrom": {"Ge": [[11.187, 1.357, 1.357], [13.196, 4.637, 1.002], [7.309, 8.609, 9.92], [12.942, 11.499, 0.47], [11.328, 13.784, 8.599], [7.45, 4.937, 1.196], [7.963, 13.783, 0.119], [7.611, 11.46, 1.179], [9.785, 5.31, 1.98], [0.035, 5.176, 9.005], [8.651, 4.057, 12.543], [9.438, 10.868, 6.704], [1.814, 11.483, 8.505], [10.631, 12.941, 3.081], [10.759, 7.999, 8.788], [7.747, 13.357, 4.712], [12.448, 9.973, 8.623]], "Sb": [[0.348, 8.516, 5.446], [4.668, 8.366, 0.664], [12.8, 4.718, 12.162], [10.041, 10.503, 12.83], [2.37, 6.298, 8.137], [14.555, 11.22, 11.713], [10.583, 3.434, 10.74], [6.192, 12.608, 9.041], [12.585, 10.86, 3.144], [3.145, 2.104, 4.342], [2.871, 9.705, 4.546], [14.666, 0.341, 9.075], [2.415, 4.407, 0.798], [4.742, 6.086, 4.397], [4.239, 14.762, 8.856], [7.507, 0.352, 11.764], [3.245, 3.438, 10.857], [7.617, 2.669, 4.336], [3.753, 6.341, 11.168], [0.327, 0.802, 1.294], [0.502, 8.242, 0.566], [8.954, 4.253, 8.055], [10.879, 1.042, 12.442], [6.206, 1.999, 8.242], [13.541, 4.074, 6.921], [5.399, 2.082, 14.539], [3.626, 11.237, 12.095], [7.684, 6.279, 13.635], [0.55, 13.604, 4.982], [11.518, 8.44, 1.757]], "Te": [[9.599, 7.632, 11.159], [4.852, 5.624, 13.76], [1.072, 1.183, 6.363], [13.017, 2.102, 14.086], [1.651, 13.261, 10.906], [13.496, 6.882, 10.44], [11.018, 5.924, 14.482], [2.69, 7.28, 2.491], [13.028, 14.839, 2.998], [8.754, 0.118, 2.454], [7.268, 5.131, 5.687], [0.325, 3.244, 10.796], [0.085, 12.808, 14.095], [4.708, 8.217, 6.233], [8.661, 10.994, 3.549], [0.549, 5.752, 13.881], [13.819, 6.918, 2.595], [8.484, 8.224, 7.394], [5.685, 0.847, 5.509], [12.363, 1.931, 8.369], [6.609, 11.553, 6.502], [0.54, 3.296, 2.717], [2.521, 2.083, 13.972], [11.396, 3.521, 3.001], [1.392, 5.791, 5.522], [13.807, 12.824, 7.645], [5.324, 14.263, 0.427], [10.881, 12.889, 14.39], [11.203, 5.81, 7.192], [5.909, 9.36, 12.762], [4.735, 14.485, 11.635], [2.578, 14.535, 2.934], [10.061, 7.184, 3.8], [2.614, 11.783, 0.289], [5.078, 3.325, 2.283], [0.526, 10.873, 2.683], [4.248, 10.421, 9.328], [6.558, 3.005, 11.214], [10.123, 11.414, 9.305], [8.388, 0.124, 9.085], [3.391, 3.485, 8.005], [11.997, 9.611, 5.996], [12.957, 9.299, 13.799], [5.105, 10.941, 1.978], [8.85, 9.278, 0.268], [2.922, 12.273, 6.095], [12.663, 14.126, 11.053], [0.733, 8.869, 8.214], [9.65, 2.117, 6.336], [1.649, 9.205, 12.103], [8.705, 2.437, 14.63], [6.642, 7.327, 2.485], [6.073, 6.191, 9.63], [7.422, 11.674, 12.406], [10.278, 13.583, 5.714]]}}, "structure_relaxed_by_dft": {"cubic_cell_side_angstrom": 15.018, "positions_angstrom": {"Ge": [[11.209, 1.377, 1.383], [13.158, 4.674, 0.855], [7.483, 8.853, 10.047], [13.191, 11.915, 0.672], [11.363, 13.94, 8.501], [7.464, 5.035, 1.227], [8.021, 13.843, 0.054], [7.661, 11.599, 1.251], [9.847, 5.476, 1.852], [0.106, 5.219, 9.121], [8.854, 4.114, 12.723], [9.484, 10.855, 6.715], [1.574, 11.317, 8.712], [10.885, 13.151, 3.045], [10.94, 8.061, 8.973], [8.056, 13.545, 4.831], [12.59, 10.079, 8.746]], "Sb": [[0.405, 8.182, 5.306], [4.912, 8.453, 0.765], [13.858, 5.03, 12.711], [10.176, 10.837, 13.144], [2.454, 6.282, 8.188], [14.679, 11.531, 11.825], [11.055, 3.634, 11.053], [6.155, 12.511, 9.165], [12.6, 10.836, 3.721], [3.023, 2.027, 4.335], [2.825, 9.678, 4.558], [14.752, 0.386, 9.176], [2.532, 4.429, 0.804], [4.841, 6.136, 4.443], [4.161, 14.587, 8.776], [7.401, 0.447, 11.731], [3.512, 3.639, 11.125], [7.664, 2.923, 4.597], [3.902, 6.629, 11.353], [0.376, 0.774, 1.247], [0.542, 8.769, 0.696], [9.205, 4.325, 8.843], [10.783, 1.014, 12.363], [6.041, 1.675, 8.092], [13.621, 4.197, 7.072], [5.5, 2.011, 14.74], [3.682, 11.333, 12.051], [7.759, 6.332, 13.804], [0.419, 13.711, 5.105], [11.696, 8.604, 1.925]], "Te": [[9.688, 7.7, 11.255], [5.02, 5.586, 13.812], [0.812, 1.208, 6.263], [12.798, 1.904, 14.18], [1.634, 13.376, 10.787], [13.83, 6.969, 10.623], [11.16, 6.169, 14.638], [2.769, 7.463, 2.389], [13.103, 0.104, 2.947], [8.886, 0.09, 2.472], [6.755, 4.974, 6.228], [0.498, 3.322, 11.001], [0.284, 13.008, 14.248], [4.738, 8.31, 6.243], [8.809, 11.207, 3.582], [1.16, 6.221, 13.868], [14.012, 6.896, 2.393], [8.689, 8.342, 7.485], [5.711, 0.83, 5.358], [12.488, 2.077, 8.489], [6.762, 11.75, 6.534], [0.586, 3.308, 2.639], [2.533, 2.052, 14.223], [11.459, 3.618, 2.85], [1.658, 5.561, 5.55], [13.867, 13.061, 7.719], [5.391, 14.361, 0.412], [11.066, 13.196, 14.447], [11.232, 5.827, 7.407], [6.04, 9.674, 12.767], [4.59, 14.908, 11.569], [2.491, 14.615, 2.96], [10.278, 7.085, 3.886], [2.64, 11.666, 0.235], [5.057, 3.221, 2.34], [0.271, 10.877, 2.827], [4.091, 10.367, 9.272], [6.913, 3.2, 11.041], [10.272, 11.542, 9.243], [8.231, 14.832, 9.132], [3.373, 3.313, 8.346], [12.27, 9.316, 6.138], [13.103, 9.663, 14.162], [5.189, 10.974, 2.086], [8.94, 9.473, 0.283], [2.646, 12.244, 6.311], [12.756, 14.345, 11.072], [0.576, 8.565, 8.104], [9.53, 2.373, 6.711], [1.556, 9.461, 12.044], [8.737, 2.322, 14.68], [6.853, 7.353, 2.587], [6.132, 6.504, 9.698], [7.562, 12.07, 12.601], [10.588, 14.013, 5.64]]}}, "structure_as_vasp_had_left_it": {"cubic_cell_side_angstrom": 15.023, "positions_angstrom": {"Ge": [[11.205, 1.4, 1.401], [13.168, 4.668, 0.858], [7.48, 8.859, 10.041], [13.213, 11.879, 0.645], [11.362, 13.942, 8.502], [7.478, 5.001, 1.245], [8.02, 13.844, 0.042], [7.671, 11.596, 1.243], [9.855, 5.498, 1.865], [0.09, 5.227, 9.127], [8.874, 4.124, 12.724], [9.472, 10.86, 6.717], [1.589, 11.324, 8.747], [10.91, 13.17, 3.038], [10.953, 8.064, 8.978], [8.061, 13.547, 4.829], [12.586, 10.112, 8.759]], "Sb": [[0.361, 8.224, 5.305], [4.913, 8.423, 0.752], [13.814, 5.039, 12.707], [10.193, 10.829, 13.131], [2.435, 6.32, 8.187], [14.708, 11.564, 11.833], [11.078, 3.61, 11.038], [6.168, 12.538, 9.152], [12.63, 10.866, 3.693], [2.986, 2.017, 4.339], [2.809, 9.684, 4.559], [14.752, 0.366, 9.238], [2.534, 4.414, 0.813], [4.819, 6.117, 4.451], [4.153, 14.607, 8.771], [7.448, 0.45, 11.694], [3.517, 3.645, 11.123], [7.665, 2.915, 4.571], [3.903, 6.641, 11.364], [0.345, 0.755, 1.242], [0.56, 8.727, 0.66], [9.214, 4.333, 8.831], [10.779, 1.006, 12.401], [6.028, 1.699, 8.076], [13.624, 4.168, 7.078], [5.482, 1.996, 14.725], [3.707, 11.339, 12.089], [7.757, 6.326, 13.832], [0.414, 13.696, 5.108], [11.712, 8.623, 1.907]], "Te": [[9.68, 7.697, 11.258], [5.014, 5.566, 13.824], [0.846, 1.174, 6.311], [12.825, 1.916, 14.205], [1.662, 13.425, 10.826], [13.81, 6.987, 10.621], [11.167, 6.172, 14.637], [2.765, 7.44, 2.377], [13.101, 0.138, 2.999], [8.88, 0.09, 2.478], [6.777, 4.976, 6.214], [0.493, 3.338, 11.016], [0.316, 12.994, 14.278], [4.717, 8.296, 6.262], [8.82, 11.206, 3.576], [1.147, 6.219, 13.861], [14.027, 6.906, 2.393], [8.687, 8.342, 7.484], [5.716, 0.825, 5.353], [12.469, 2.047, 8.499], [6.735, 11.755, 6.515], [0.576, 3.295, 2.649], [2.514, 2.032, 14.219], [11.471, 3.644, 2.871], [1.594, 5.591, 5.558], [13.879, 13.054, 7.747], [5.384, 14.35, 0.41], [11.069, 13.182, 14.475], [11.247, 5.834, 7.397], [6.055, 9.687, 12.793], [4.619, 14.921, 11.566], [2.478, 14.602, 2.965], [10.291, 7.129, 3.886], [2.72, 11.633, 0.27], [5.028, 3.201, 2.332], [0.307, 10.893, 2.807], [4.115, 10.381, 9.294], [6.928, 3.215, 11.033], [10.244, 11.554, 9.254], [8.238, 14.871, 9.069], [3.369, 3.362, 8.333], [12.252, 9.369, 6.141], [13.113, 9.641, 14.123], [5.198, 10.946, 2.096], [8.952, 9.464, 0.273], [2.643, 12.213, 6.314], [12.745, 14.324, 11.103], [0.55, 8.615, 8.112], [9.569, 2.397, 6.669], [1.574, 9.469, 12.051], [8.74, 2.317, 14.681], [6.835, 7.322, 2.607], [6.128, 6.502, 9.694], [7.582, 12.093, 12.594], [10.595, 14.035, 5.644]]}}, "notes_on_the_results": {"why_null": "Values of youngs_modulus_gpa, bulk_modulus_gpa and shear_modulus_gpa that aren't known to be sound are left out."}, "run_times": ["melt and quench on a learned NEP in LAMMPS, and an anneal on PET-MAD-S 1.6, 6 runs (98 to 102 atoms): 837 to 1,395 s each on 4 vCPUs (AMD EPYC).", "r²SCAN+rVV10 relaxation in our DFT code, 6 runs (98 to 102 atoms): 87 to 208 s each on 8 vCPUs (AMD EPYC, Intel Xeon).", "r²SCAN optical spectrum and HSE06 levels in our DFT code, 6 runs (98 to 102 atoms): 103 to 174 s each on 16 vCPUs (AMD EPYC)."]}